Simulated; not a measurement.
{"material": "amorphous SiO₂/largely crystalline HfO₂ with an oxide layer of 50% Ba and 50% Yb", "family": "dipole layers between amorphous silica and largely crystalline hafnia", "design": {"dopant": "Ba", "codopant": "Yb", "share": 50}, "added_cations_1e14_per_cm2": {"Ba": 3.63, "Yb": 3.63}, "method": "Learned potentials made this structure. NEP89 quenched the two films, and PET-MAD relaxed them, and then, with every mass set to 25 u, melted the middle of the stack at 5000 K, held it at 3200 K for 4.5 ps, cooled it to 1400 K in 9 ps and then to 100 K, and relaxed it. r²SCAN in VASP at 420 eV (PAW, Γ point, dipole correction) then relaxed it for up to 12 steps, towards 0.12 eV/Å. Atoms tagged 0 stayed where the potentials put them, and those tagged 2 moved as one body. A threshold shift is the vacuum step of a blank, which is the same stack with a layer of HfO₂, less this stack's. The learned potential is poor for open 4f shells, so it melted Lu in place of Yb, and only the DFT relaxation tells the two apart. There Yb is trivalent, with its 4f electrons held in the core, so their levels are left out of the gap. Our DFT code has no PAW file of Eu, Gd or Yb with 4f in the core, so VASP calculated these cells. The undoped ones are our DFT code's.", "check_against_measurements": "This method missed its check: for six elements, differences between mean shifts were 0.32 V off, where 0.25 was allowed and predicting no change gives 0.44. That supports a large change's direction, and not its size. The other quantities are unchecked. No measured shift was compared for Ba. No measured shift was compared for Yb.", "limits": "There is no silicon channel, gate metal or fixed charge, and the layer was put at the interface by hand. The potentials have no explicit long-range electrostatics. PET-MAD's energies favour large dipoles more than r²SCAN's do, so it probably exaggerates differences between layers. The slab's free faces can set its gap. The melt's height is fixed by an assumed volume for each oxide, which the added thickness mostly repeats.", "note": "This is one small glass. Its step scatters from glass to glass by 0.6 to 1.2 V, depending on the layer, so only the mean of many is a prediction. A state's shares are of its weight inside VASP's PAW spheres, and another division would give other shares.", "zero_of_the_shifts": "The blank only adds HfO₂ to HfO₂, which should shift nothing, yet its vacuum step lies 0.26 ± 0.05 V from that of the stack with no layer, for an unknown cause. So the zero of these shifts is unsure by about that much, and those from the blank were mostly more negative than the measured ones.", "threshold_shift_of_all_cells_V": {"mean": -0.922, "standard_error": 0.08, "cells": 127, "mean_from_the_stack_with_no_layer": -0.654}, "r2SCAN": {"vacuum_step_hafnia_less_silica_eV": -1.202, "slab_gap_eV": 4.19, "highest_filled_state_shares": {"O": 0.97, "Si": 0.0, "Hf": 0.0, "Ba": 0.0, "Yb": 0.02}, "lowest_empty_state_shares": {"O": 0.14, "Si": 0.0, "Hf": 0.84, "Ba": 0.01, "Yb": 0.0}, "threshold_shift_V": -0.15, "largest_force_left_eV_per_angstrom": 0.216, "dopants": {"Ba": {"effective_coordination_number": 5.89, "oxygen_bond_angstrom": 2.711, "share_of_its_oxygens_on_Si": 0.28, "share_of_its_oxygens_on_Hf": 0.84}, "Yb": {"effective_coordination_number": 5.15, "oxygen_bond_angstrom": 2.222, "share_of_its_oxygens_on_Si": 0.6, "share_of_its_oxygens_on_Hf": 0.6}}, "Si_O_Si_bridges": 41, "oxygens_on_one_Si": 15, "O_O_bonds": 0}, "structure_from_the_learned_potentials": {"cell_angstrom": [10.5, 10.5, 29.0], "elements": "O O O O Si O O Si O Si O Si O O O O O Si Si O O Si Si Si O Si O O O Si O O O Si Si O O O Si O Si O O Si O Si O O Si O O O O O Si O O O O O O Si O Si Si O O O Si O O Si O O Hf O O O O O Hf O Hf Hf O O O Hf Hf O Hf Hf O O Hf Hf O O O O O O O O O Hf O O Hf Hf O O O O O O O Hf O O O Hf Hf Hf O Hf Hf O O O Hf O O O Hf O O O Hf O Hf O Hf O Ba O O O O Yb Ba O Ba O Yb O O O O Ba Yb Yb", "tags": "111010101100111010101010011111110101000001110000000000011001110011110001112212122212112122222111111122121221212212112121112111222212211221112122111111111111111111", "positions_angstrom": [[4.578, 1.888, 11.93], [8.007, 8.382, 9.533], [9.116, 0.124, 9.942], [5.884, 2.443, 5.373], [0.228, 5.543, 12.877], [0.564, 1.267, 5.288], [5.561, 2.863, 14.216], [8.22, 1.629, 8.173], [2.015, 8.733, 18.011], [4.111, 5.022, 10.244], [4.979, 0.571, 7.138], [3.121, 4.092, 7.556], [2.314, 10.45, 15.511], [0.35, 9.051, 9.642], [9.036, 9.524, 12.035], [8.508, 2.124, 5.133], [0.709, 1.857, 9.737], [9.2, 8.319, 5.75], [1.388, 8.087, 8.887], [8.0, 7.351, 5.144], [5.623, 1.068, 9.638], [5.835, 0.018, 8.391], [3.268, 1.129, 15.066], [1.862, 1.843, 8.65], [3.276, 1.653, 5.504], [4.337, 7.751, 8.974], [8.599, 2.42, 9.579], [3.206, 4.914, 8.917], [9.151, 5.756, 13.194], [10.17, 6.188, 10.177], [0.183, 5.032, 11.241], [0.945, 6.562, 9.256], [7.012, 6.582, 7.421], [9.513, 6.696, 16.099], [3.934, 6.487, 6.043], [2.906, 8.34, 9.451], [9.583, 1.3, 7.37], [5.411, 6.386, 5.348], [4.66, 1.943, 6.323], [0.157, 7.94, 5.101], [6.974, 6.236, 5.82], [1.048, 4.352, 13.632], [3.147, 1.992, 9.727], [9.745, 1.53, 10.331], [1.915, 0.639, 7.558], [9.534, 1.0, 5.766], [1.792, 3.168, 7.688], [2.84, 7.321, 5.183], [8.152, 7.243, 8.381], [7.395, 0.229, 7.985], [2.162, 9.77, 5.298], [4.149, 7.168, 7.484], [7.429, 4.682, 5.502], [3.195, 5.057, 6.268], [1.643, 8.293, 5.68], [6.86, 0.847, 13.02], [4.793, 6.535, 10.037], [9.048, 9.944, 5.499], [7.467, 2.858, 7.415], [4.523, 0.468, 14.204], [5.209, 3.738, 10.172], [5.419, 1.518, 13.347], [4.41, 3.12, 7.412], [1.981, 0.748, 5.913], [4.682, 2.178, 10.308], [10.025, 1.8, 11.899], [5.375, 9.022, 8.84], [8.896, 5.958, 9.16], [7.337, 3.072, 5.807], [9.196, 7.953, 7.353], [1.437, 8.235, 7.277], [9.326, 9.024, 10.416], [3.812, 5.676, 19.637], [1.664, 5.842, 17.724], [2.12, 0.527, 23.471], [0.368, 6.926, 23.895], [5.422, 2.665, 18.318], [2.124, 9.774, 21.887], [8.801, 2.555, 14.168], [5.621, 9.781, 21.884], [9.12, 0.528, 23.469], [5.621, 7.254, 22.084], [8.984, 9.813, 19.691], [5.62, 0.531, 23.468], [7.467, 8.459, 20.234], [4.098, 0.28, 19.361], [5.62, 2.004, 22.078], [5.555, 3.622, 16.268], [7.372, 8.368, 22.367], [7.371, 4.486, 23.84], [5.62, 5.78, 23.472], [0.372, 3.113, 22.369], [3.872, 4.485, 23.844], [9.326, 1.259, 19.354], [5.282, 4.325, 19.674], [0.529, 7.393, 18.341], [7.137, 3.382, 20.225], [0.553, 3.391, 20.204], [3.863, 4.596, 15.954], [3.709, 3.109, 20.179], [0.371, 4.483, 23.84], [9.121, 7.249, 22.074], [0.354, 8.865, 20.137], [7.374, 6.928, 23.894], [5.966, 5.039, 17.96], [7.372, 3.118, 22.366], [2.121, 7.246, 22.081], [0.244, 2.545, 16.416], [3.87, 8.366, 22.371], [7.518, 2.164, 18.666], [7.371, 9.736, 23.842], [0.369, 9.733, 23.838], [9.68, 7.44, 11.108], [2.121, 1.996, 22.08], [2.101, 3.418, 18.084], [3.849, 8.458, 20.258], [3.869, 6.926, 23.899], [0.247, 2.436, 18.486], [9.122, 2.0, 22.08], [10.016, 5.164, 15.782], [3.94, 1.832, 16.415], [3.498, 1.933, 18.434], [3.87, 3.117, 22.369], [1.966, 4.875, 19.683], [9.596, 10.082, 14.632], [2.307, 9.701, 19.726], [2.12, 5.777, 23.473], [5.62, 4.532, 21.886], [3.87, 1.676, 23.895], [3.872, 9.735, 23.844], [8.858, 0.803, 13.24], [7.37, 1.678, 23.893], [9.118, 9.777, 21.884], [0.516, 6.224, 19.964], [5.626, 9.36, 19.623], [9.122, 4.526, 21.883], [0.371, 1.675, 23.898], [1.643, 0.89, 18.72], [8.821, 3.451, 15.93], [0.373, 7.664, 16.071], [9.12, 5.779, 23.467], [9.601, 9.406, 17.853], [0.372, 8.363, 22.366], [2.123, 4.525, 21.888], [4.038, 6.857, 17.252], [9.192, 6.72, 17.694], [3.296, 4.67, 11.576], [8.419, 7.473, 15.208], [8.983, 3.519, 18.094], [9.572, 7.958, 13.397], [7.228, 9.685, 16.27], [2.565, 2.298, 14.174], [8.39, 5.702, 19.761], [0.892, 6.967, 13.204], [2.062, 3.129, 12.302], [5.692, 8.612, 17.874], [7.332, 2.085, 16.643], [7.085, 0.218, 19.028], [7.17, 4.546, 15.498], [7.154, 4.397, 12.825], [0.543, 9.776, 16.24], [1.698, 4.197, 15.9]]}, "structure_after_r2SCAN": {"cell_angstrom": [10.5, 10.5, 29.0], "elements": "O O O O Si O O Si O Si O Si O O O O O Si Si O O Si Si Si O Si O O O Si O O O Si Si O O O Si O Si O O Si O Si O O Si O O O O O Si O O O O O O Si O Si Si O O O Si O O Si O O Hf O O O O O Hf O Hf Hf O O O Hf Hf O Hf Hf O O Hf Hf O O O O O O O O O Hf O O Hf Hf O O O O O O O Hf O O O Hf Hf Hf O Hf Hf O O O Hf O O O Hf O O O Hf O Hf O Hf O Ba O O O O Yb Ba O Ba O Yb O O O O Ba Yb Yb", "tags": "111010101100111010101010011111110101000001110000000000011001110011110001112212122212112122222111111122121221212212112121112111222212211221112122111111111111111111", "positions_angstrom": [[4.5, 1.668, 11.85], [7.992, 8.371, 9.537], [9.132, 0.119, 9.916], [5.884, 2.443, 5.373], [-0.074, 5.397, 12.824], [0.564, 1.267, 5.288], [5.094, 2.687, 14.142], [8.22, 1.629, 8.173], [1.228, 8.544, 17.787], [4.001, 4.996, 10.282], [4.979, 0.571, 7.138], [3.121, 4.092, 7.556], [1.74, 10.158, 15.194], [0.338, 9.048, 9.619], [8.928, 9.504, 11.997], [8.508, 2.124, 5.133], [0.735, 1.898, 9.812], [9.2, 8.319, 5.75], [1.382, 8.078, 8.882], [8.0, 7.351, 5.144], [5.648, 1.103, 9.604], [5.835, 0.018, 8.391], [2.72, 0.836, 14.758], [1.862, 1.843, 8.65], [3.276, 1.653, 5.504], [4.323, 7.74, 8.986], [8.608, 2.42, 9.568], [3.182, 4.915, 8.907], [8.843, 5.698, 12.929], [10.154, 6.171, 10.153], [0.105, 4.96, 11.178], [0.937, 6.548, 9.242], [7.012, 6.582, 7.421], [8.732, 6.563, 15.809], [3.934, 6.487, 6.043], [2.89, 8.328, 9.46], [9.583, 1.3, 7.37], [5.411, 6.386, 5.348], [4.66, 1.943, 6.323], [0.157, 7.94, 5.101], [6.974, 6.236, 5.82], [0.619, 4.122, 13.563], [3.154, 1.961, 9.658], [9.727, 1.525, 10.34], [1.915, 0.639, 7.558], [9.534, 1.0, 5.766], [1.792, 3.168, 7.688], [2.84, 7.321, 5.183], [8.152, 7.243, 8.381], [7.395, 0.229, 7.985], [2.162, 9.77, 5.298], [4.149, 7.168, 7.484], [7.429, 4.682, 5.502], [3.195, 5.057, 6.268], [1.643, 8.293, 5.68], [6.541, 0.541, 13.165], [4.725, 6.508, 10.07], [9.048, 9.944, 5.499], [7.467, 2.858, 7.415], [4.168, 0.234, 14.16], [5.124, 3.72, 10.262], [5.105, 1.3, 13.33], [4.41, 3.12, 7.412], [1.981, 0.748, 5.913], [4.642, 2.134, 10.31], [9.907, 1.763, 11.921], [5.358, 9.022, 8.851], [8.886, 5.957, 9.14], [7.337, 3.072, 5.807], [9.196, 7.953, 7.353], [1.437, 8.235, 7.277], [9.316, 9.014, 10.398], [2.999, 5.511, 19.392], [0.869, 5.712, 17.459], [1.293, 0.391, 23.188], [-0.459, 6.79, 23.612], [4.646, 2.53, 18.037], [1.297, 9.638, 21.603], [8.182, 2.578, 13.907], [4.794, 9.645, 21.6], [8.292, 0.392, 23.186], [4.794, 7.118, 21.801], [8.161, 9.656, 19.438], [4.793, 0.395, 23.184], [6.629, 8.309, 19.956], [3.259, 0.166, 19.119], [4.793, 1.868, 21.794], [4.846, 3.499, 16.068], [6.544, 8.232, 22.084], [6.544, 4.35, 23.557], [4.793, 5.645, 23.189], [-0.455, 2.978, 22.086], [3.045, 4.349, 23.56], [8.569, 1.077, 19.051], [4.472, 4.166, 19.431], [-0.3, 7.252, 18.095], [6.332, 3.233, 19.967], [-0.226, 3.222, 19.957], [3.156, 4.446, 15.754], [2.907, 2.942, 19.91], [-0.457, 4.348, 23.557], [8.294, 7.113, 21.791], [-0.445, 8.712, 19.893], [6.546, 6.792, 23.611], [5.197, 4.931, 17.778], [6.544, 2.982, 22.083], [1.293, 7.111, 21.798], [-0.482, 2.424, 16.2], [3.042, 8.23, 22.088], [6.769, 2.019, 18.435], [6.544, 9.6, 23.559], [-0.458, 9.597, 23.554], [9.722, 7.446, 11.092], [1.294, 1.861, 21.796], [1.329, 3.273, 17.873], [3.04, 8.34, 19.973], [3.041, 6.79, 23.616], [-0.526, 2.282, 18.25], [8.295, 1.864, 21.796], [9.288, 5.034, 15.546], [3.149, 1.677, 16.138], [2.729, 1.79, 18.132], [3.043, 2.981, 22.085], [1.168, 4.729, 19.444], [9.09, 10.11, 14.621], [1.511, 9.565, 19.472], [1.293, 5.641, 23.189], [4.793, 4.396, 21.602], [3.043, 1.541, 23.612], [3.045, 9.599, 23.561], [8.535, 0.765, 13.158], [6.542, 1.542, 23.609], [8.291, 9.641, 21.601], [-0.3, 6.066, 19.684], [4.822, 9.267, 19.344], [8.294, 4.39, 21.6], [-0.457, 1.539, 23.615], [0.844, 0.669, 18.262], [8.116, 3.307, 15.738], [-0.45, 7.611, 15.784], [8.293, 5.644, 23.183], [8.845, 9.19, 17.66], [-0.456, 8.227, 22.083], [1.296, 4.39, 21.604], [3.284, 6.76, 17.013], [8.385, 6.577, 17.394], [3.113, 4.61, 11.555], [7.702, 7.288, 14.796], [8.247, 3.378, 17.893], [9.368, 7.879, 13.373], [6.519, 9.55, 15.856], [2.142, 1.841, 13.641], [7.54, 5.573, 19.472], [0.64, 6.746, 13.305], [1.63, 3.047, 12.068], [4.902, 8.597, 17.574], [6.653, 1.924, 16.429], [6.292, 0.128, 18.904], [6.5, 4.47, 15.424], [6.591, 4.647, 12.855], [0.015, 9.751, 16.234], [0.967, 4.167, 15.802]]}, "run_times": ["melt and quench of 2 cells with the learned potential PET-MAD, 64 runs (162 atoms): 2,030 to 5,521 s each on 4 vCPUs (AMD EPYC, Intel Xeon).", "r²SCAN relaxation in VASP, 128 runs (162 atoms): 865 to 6,816 s each on 16 vCPUs (AMD EPYC, Intel Xeon).", "HSE06 single point in VASP, 4 runs (162 atoms): 1,138 to 2,024 s each on 16 vCPUs (AMD EPYC, Intel Xeon)."]}